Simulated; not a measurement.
{"formula": "BaCuSi2P3", "space_group": "P2_1/m", "property": "point defect", "of": {"defect": "Ge on P's site", "site": ["P", "4f", 0.3785, 0.5539, 0.2467]}, "method": {"name": "HSE06 supercell at one k-point, with the atoms held where r²SCAN left them after a search in PBEsol, and corrected for its size", "program": "VASP 6.6.1, with our DFT code for the band gap and the permittivities, and pydefect 0.10.1 for the correction", "known_error": "Only two deep acceptors' levels were checked, which were 0.06 and 0.13 eV deeper than measured."}, "notes": ["Only the nearest neighbours are listed, so longer bonds may be left out."], "structure": {"cell": {"a": 4.56, "b": 10.198, "c": 6.97, "beta": 109.24}, "sites": [["Ba", "2e", 0.2207, 0.25, 0.0088], ["Cu", "2e", 0.4138, 0.25, 0.5973], ["Si", "4f", 0.231, 0.559, 0.5274], ["P", "2e", 0.9147, 0.25, 0.3685], ["P", "4f", 0.3785, 0.5539, 0.2467]], "relaxed_in": "r²SCAN", "starting_structure": "a calculated one from the Open Quantum Materials Database"}, "values": {"host_band_gap_eV": 1.14, "stable_charges": [0, -1], "transition_levels": [{"charges": "0/-1", "above_valence_band_eV": 0.41, "below_conduction_band_eV": 0.72}]}, "ground_state": {"method": "r²SCAN", "program": "our DFT code", "energy_above_hull_meV_per_atom": 8, "magnetic_order": "none"}, "notes_on_the_results": {"notes": ["Charges from +1 to −1 were calculated, in a supercell of 56 atoms whose images lie 9.5 Å apart. There, at one mean-value k-point, away from Γ, VASP relaxed ten defect structures with PBEsol, and then, with r²SCAN, the best at each charge that the defect held. A relaxation stops, often at its first step in the second functional, once it is predicted to gain under 4 meV more in the first or 8 meV in the second, and that gain is counted. One that runs out of steps may have up to 50 meV left. The size correction (after Kumagai and Oba) uses a static permittivity of 13.0 to 17.2 by axis. Of two sites it is on the one that is lowest at a charge of −1, by 0.02 eV in PBEsol. Its other charges were started only there, and on another site its levels may differ.", "VASP then ran HSE06 on four of the defect's structures and on the perfect cell, with the atoms held. Those are the states that were stable in r²SCAN or might become so, and the hybrid hasn't tested any other charge. The valence-band top is the perfect cell's highest level, moved by r²SCAN's step from its k-point to the true top, and the gap of 1.1 eV is HSE06's by our DFT code.", "As the Fermi level rises through the gap, the defect's charge goes from 0 to −1. (0/−1) lies 0.41 eV above the valence-band top and 0.72 eV below the conduction-band bottom. No positive state was found to be stable in the gap (though the crossing (+1/0) lies only 0.10 eV inside the valence band).", "Counting from the valence-band top, the study from r²SCAN's energies, in the same gap, has (+1/0) at 0.06 eV; (0/−1) at 0.50 eV. Not all of that study's levels are settled.", "At a charge of −1, it has 2 Si at 2.39 to 2.42 Å and 1 Cu at 2.46 Å, where P had 2 Si at 2.27 Å and 1 Cu at 2.32 Å, and lies 0.3 Å off the site. At a charge of 0, with one unpaired electron and 46% of the atoms' spin on one Ge, it has 2 Si at 2.40 to 2.44 Å and 1 Cu at 2.47 Å, where P had 2 Si at 2.27 Å and 1 Cu at 2.32 Å.", "The remaining notes are on the crystal's structure and ground state.", "At its size, the gap in r²SCAN is typically 20 to 40% too narrow, by our tests, and can be under half the real one."]}, "run_times": {"this_property": ["Our DFT code, r²SCAN single point (14 atoms, 40 k-points): 11 s on 4 vCPUs (AMD EPYC).", "Our DFT code, HSE06 single point with band energies (14 atoms, 48 k-points, bands at 2 k-points): 2.7 min on 16 vCPUs (AMD EPYC).", "Our DFT code, r²SCAN single point with band energies (14 atoms, 81 k-points, bands at 4 k-points): 10 s on 4 vCPUs (AMD EPYC).", "Our DFT code, r²SCAN DFPT Γ-point phonons, permittivity and Born charges with their ground state (14 atoms, 90 k-points, further k-points of its own for the field's response): 2.5 min on 16 vCPUs (AMD EPYC).", "pydefect, finite-size charge corrections, 42 runs: 2 to 4 s each on 4 vCPUs, summing to 1.9 min.", "Its runs, timed or not, include those on the perfect crystal, and the semilocal search for the defect's structures."]}}